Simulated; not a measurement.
{"formula": "La3MoO6", "space_group": "R-3", "property": "altermagnetism and spin splitting", "method": {"name": "r²SCAN+U (U = 2.7 eV on Mo)", "program": "dft", "known_error": "Its classing of a given order agreed with a second analysis for all 137 antiferromagnets in our tests, so it is as sure as the calculated order and structure."}, "notes": ["These values belong to the calculated collinear order, which may well not be the real one, and another order would have others.", "The remaining notes are on the crystal's structure and ground state.", "The gap in r²SCAN+U may be too narrow, but a U on Mo or W can also open a gap in a crystal that is really a metal.", "r²SCAN+U can choose the wrong magnetic order, or give one to a crystal that really has none."], "caution": "The crystal's structure or ground state is in some doubt; see the notes after the results.", "structure": {"cell": {"a": 10.097, "c": 11.227}, "sites": [["La", "18f", 0.0416, 0.2667, 0.2002], ["Mo", "3a", 0, 0, 0], ["Mo", "3b", 0, 0, 0.5], ["O", "18f", 0.0279, 0.185, 0.888], ["O", "18f", 0.0324, 0.2049, 0.4051]], "relaxed_in": "r²SCAN+U (U = 2.7 eV on Mo)", "starting_structure": "a calculated one from the Alexandria database"}, "values": {"is_altermagnet": false, "largest_spin_moment_within_a_sphere_μB": 1.86}, "ground_state": {"method": "r²SCAN+U", "program": "dft", "energy_above_hull_meV_per_atom": 45, "magnetic_order": "antiferromagnetic", "kind_of_order_is_decided_in_this_method": false}, "notes_on_the_results": {"notes": ["In the calculated order, spins are parallel out to 5.61 Å, and opposed in 2/3 of the Mo1–Mo2 pairs at 6.12 Å and in 2/3 of the Mo1–Mo1 pairs at 6.93 Å. An element's sites are numbered as they come in the structure. The real crystal's pattern can be another.", "It isn't an altermagnet, since a translation takes one spin's atoms to the other's, which makes the two spins' bands the same at every k-point. None of the orders that were searched is one.", "The remaining notes are on the crystal's structure and ground state.", "The magnetic order is undecided, since the lowest states are too close to rank with confidence."]}}